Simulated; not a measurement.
{"material": "amorphous SiO₂/largely crystalline HfO₂ with an oxide layer of 75% Ta and 25% V", "family": "dipole layers between amorphous silica and largely crystalline hafnia", "design": {"dopant": "Ta", "codopant": "V", "share": 25}, "added_cations_1e14_per_cm2": {"Ta": 5.44, "V": 1.81}, "method": "Learned potentials made this structure. NEP89 quenched the two films, and PET-MAD relaxed them, and then, with every mass set to 25 u, melted the middle of the stack at 5000 K, held it at 3200 K for 4.5 ps, cooled it to 1400 K in 9 ps and then to 100 K, and relaxed it. r²SCAN at 500 eV (PAW, Γ point, dipole correction) then relaxed it for up to 12 steps, towards 0.12 eV/Å. Atoms tagged 0 stayed where the potentials put them, and those tagged 2 moved as one body. The undoped stacks' and crystalline oxides' values were calculated beforehand in the DFT code, with the same PAW files. A threshold shift is the vacuum step of a blank, which is the same stack with a layer of HfO₂, less this stack's.", "check_against_measurements": "This method missed its check: for six elements, differences between mean shifts were 0.32 V off, where 0.25 was allowed and predicting no change gives 0.44. That supports a large change's direction, and not its size. The other quantities are unchecked. No measured shift was compared for V.", "limits": "There is no silicon channel, gate metal or fixed charge, and the layer was put at the interface by hand. The potentials have no explicit long-range electrostatics. PET-MAD's energies favour large dipoles more than r²SCAN's do, so it probably exaggerates differences between layers. The slab's free faces can set its gap. The melt's height is fixed by an assumed volume for each oxide, which the added thickness mostly repeats.", "note": "This is one small glass. Its step scatters from glass to glass by 0.6 to 1.2 V, depending on the layer, so only the mean of many is a prediction. A state's shares are as the DFT code divides it among the atoms, and another division would give other shares.", "zero_of_the_shifts": "The blank only adds HfO₂ to HfO₂, which should shift nothing, yet its vacuum step lies 0.26 ± 0.05 V from that of the stack with no layer, for an unknown cause. So the zero of these shifts is unsure by about that much, and those from the blank were mostly more negative than the measured ones. This layer's mean shift is negative from the blank and positive from the stack with no layer, so the calculation doesn't show which way it moves a threshold.", "threshold_shift_of_all_cells_V": {"mean": -0.199, "standard_error": 0.051, "cells": 126, "mean_from_the_stack_with_no_layer": 0.058}, "r2SCAN": {"vacuum_step_hafnia_less_silica_eV": -1.629, "slab_gap_eV": 2.627, "highest_filled_state_shares": {"O": 0.95, "Si": 0.0, "Hf": 0.03, "Ta": 0.02, "V": 0.0}, "lowest_empty_state_shares": {"O": 0.27, "Si": 0.0, "Hf": 0.0, "Ta": 0.08, "V": 0.65}, "threshold_shift_V": 0.109, "largest_force_left_eV_per_angstrom": 0.081, "dopants": {"Ta": {"effective_coordination_number": 4.83, "oxygen_bond_angstrom": 1.927, "share_of_its_oxygens_on_Si": 0.22, "share_of_its_oxygens_on_Hf": 0.44}, "V": {"effective_coordination_number": 3.78, "oxygen_bond_angstrom": 1.717, "share_of_its_oxygens_on_Si": 0.25, "share_of_its_oxygens_on_Hf": 0.25}}, "Si_O_Si_bridges": 43, "oxygens_on_one_Si": 10, "O_O_bonds": 0}, "structure_from_the_learned_potentials": {"cell_angstrom": [10.5, 10.5, 30.0], "elements": "O Si O Si O O O Si O O Si Si O O Si Si O Si O Si O O O O O O Si O O Si Si O Si O O O O O O O O O Si O Si Si Si Si O O O O O O O O Si Si O O O O Si Si O O Si O O O O Si O O Hf O Hf O O O O O O O Hf Hf O Hf O O O O O O O O O O O Hf O Hf O O O Hf Hf O Hf O Hf O O O O Hf O O O O O Hf Hf Hf O Hf O Hf O O O O O Hf Hf O Hf Hf Hf O Hf O Hf O Ta O Ta O O Ta O O O O O V O O O Ta O O V O Ta O O O O Ta O O", "tags": "1001101011100111000101100011100111001000000110010111100010001011001111101211211111111112221221112222222121112221222121212221111122212112222111221111111111111111111111111111", "positions_angstrom": [[6.654, 1.727, 12.137], [8.084, 5.656, 6.641], [2.458, 1.23, 7.837], [0.138, 0.79, 11.738], [4.138, 6.187, 9.957], [4.621, 7.228, 5.546], [2.497, 3.272, 9.849], [8.967, 0.831, 7.225], [3.844, 7.758, 11.934], [6.09, 8.227, 10.617], [2.927, 3.551, 11.378], [7.81, 8.662, 6.843], [7.625, 8.585, 8.476], [8.324, 6.28, 10.934], [3.135, 6.519, 11.197], [6.727, 9.316, 9.615], [8.011, 5.58, 8.27], [2.859, 3.557, 5.808], [8.404, 7.239, 6.314], [5.52, 7.841, 14.315], [5.014, 1.647, 7.284], [8.452, 4.242, 13.085], [0.724, 0.79, 13.227], [6.356, 9.006, 6.211], [0.539, 3.223, 8.006], [4.599, 8.04, 8.009], [5.906, 2.801, 11.176], [9.252, 4.247, 10.31], [5.881, 6.756, 13.108], [5.016, 5.669, 5.96], [3.93, 6.607, 8.436], [7.546, 10.342, 10.569], [1.222, 7.387, 9.241], [2.933, 5.096, 11.894], [9.648, 1.973, 6.277], [4.716, 5.544, 7.538], [10.121, 9.831, 11.112], [10.43, 6.488, 8.994], [6.643, 5.344, 5.876], [5.637, 10.237, 8.799], [2.336, 6.854, 8.194], [2.965, 3.714, 7.42], [6.07, 1.26, 8.431], [9.247, 1.66, 11.66], [5.447, 7.971, 12.044], [10.417, 3.417, 6.487], [4.815, 8.59, 6.48], [0.281, 6.281, 18.829], [9.85, 0.458, 8.52], [10.029, 0.45, 15.762], [5.082, 0.087, 20.807], [1.094, 1.004, 10.389], [1.706, 7.092, 10.746], [3.967, 4.629, 5.213], [7.546, 1.38, 7.784], [0.984, 8.976, 9.085], [7.905, 0.753, 11.863], [3.644, 0.997, 6.695], [3.87, 9.921, 6.265], [9.304, 4.615, 6.256], [4.387, 2.936, 11.669], [1.226, 3.705, 5.505], [9.067, 5.716, 9.534], [8.196, 4.705, 11.539], [8.76, 9.914, 6.438], [3.258, 1.998, 5.448], [0.26, 10.271, 9.644], [5.706, 9.1, 13.242], [5.93, 2.269, 9.656], [6.68, 4.208, 11.222], [9.717, 8.231, 14.863], [2.073, 2.758, 8.372], [1.475, 3.413, 17.119], [3.188, 9.13, 22.965], [8.402, 3.896, 19.045], [8.289, 7.783, 21.082], [1.436, 8.016, 23.25], [1.332, 7.999, 21.24], [0.669, 10.353, 20.065], [10.264, 2.859, 14.974], [2.266, 4.163, 14.682], [6.378, 7.524, 18.707], [5.069, 2.665, 21.067], [6.989, 4.748, 20.344], [3.447, 1.481, 20.647], [2.984, 6.792, 20.613], [1.335, 0.934, 17.685], [10.187, 0.103, 24.353], [8.435, 4.2, 24.779], [4.934, 4.2, 24.787], [4.436, 9.009, 17.176], [8.438, 1.394, 24.728], [1.439, 9.454, 24.777], [4.994, 7.907, 21.042], [3.397, 0.255, 18.92], [3.086, 8.264, 19.265], [10.186, 9.13, 22.964], [8.435, 9.452, 24.779], [4.936, 6.643, 24.73], [3.188, 5.35, 24.355], [10.183, 1.353, 22.769], [3.188, 0.099, 24.356], [1.433, 6.644, 24.722], [8.403, 2.58, 21.018], [1.432, 1.396, 24.726], [10.208, 1.58, 20.625], [9.993, 8.782, 20.686], [4.543, 5.575, 20.12], [6.687, 0.101, 24.356], [3.189, 3.88, 22.964], [8.435, 2.764, 23.253], [8.697, 0.001, 20.687], [6.682, 3.881, 22.966], [3.188, 1.353, 22.773], [4.937, 9.451, 24.783], [10.263, 2.144, 17.056], [6.681, 6.604, 22.774], [6.526, 10.421, 18.727], [6.684, 9.132, 22.963], [1.554, 2.258, 21.156], [10.186, 6.602, 22.769], [8.435, 8.015, 23.253], [6.685, 5.349, 24.357], [4.977, 9.193, 19.268], [10.177, 2.844, 19.101], [1.707, 9.613, 18.481], [7.436, 2.323, 15.555], [3.136, 1.98, 17.297], [1.439, 4.202, 24.779], [3.188, 6.603, 22.772], [4.94, 1.394, 24.732], [1.586, 5.79, 19.651], [8.438, 6.641, 24.723], [5.184, 3.962, 19.181], [6.617, 6.638, 20.608], [10.187, 3.878, 22.964], [4.936, 8.013, 23.254], [1.438, 2.764, 23.252], [10.187, 5.35, 24.352], [7.367, 10.081, 16.018], [6.888, 1.089, 20.54], [3.47, 2.83, 19.158], [4.935, 2.763, 23.256], [6.685, 1.355, 22.772], [1.434, 2.419, 14.149], [3.463, 6.5, 17.055], [8.371, 3.903, 15.043], [3.917, 4.015, 17.04], [0.129, 7.971, 18.915], [6.88, 1.095, 17.12], [6.682, 2.474, 18.928], [6.355, 7.697, 15.663], [6.628, 4.923, 17.947], [9.799, 5.475, 14.937], [8.246, 10.394, 13.216], [10.45, 6.77, 15.662], [1.852, 2.866, 12.354], [9.412, 5.612, 19.335], [7.179, 5.232, 15.488], [7.068, 6.539, 17.013], [1.557, 6.616, 15.183], [5.049, 1.472, 16.913], [3.344, 8.048, 16.358], [2.57, 1.577, 15.307], [2.362, 4.916, 16.381], [0.692, 5.95, 17.27], [8.636, 1.278, 17.853], [3.943, 7.89, 14.73], [1.797, 8.781, 16.646], [8.866, 9.894, 14.912], [8.991, 3.85, 17.0], [8.817, 6.956, 16.97]]}, "structure_after_r2SCAN": {"cell_angstrom": [10.5, 10.5, 30.0], "elements": "O Si O Si O O O Si O O Si Si O O Si Si O Si O Si O O O O O O Si O O Si Si O Si O O O O O O O O O Si O Si Si Si Si O O O O O O O O Si Si O O O O Si Si O O Si O O O O Si O O Hf O Hf O O O O O O O Hf Hf O Hf O O O O O O O O O O O Hf O Hf O O O Hf Hf O Hf O Hf O O O O Hf O O O O O Hf Hf Hf O Hf O Hf O O O O O Hf Hf O Hf Hf Hf O Hf O Hf O Ta O Ta O O Ta O O O O O V O O O Ta O O V O Ta O O O O Ta O O", "tags": "1001101011100111000101100011100111001000000110010111100010001011001111101211211111111112221221112222222121112221222121212221111122212112222111221111111111111111111111111111", "positions_angstrom": [[6.643, 1.731, 12.138], [8.084, 5.656, 6.641], [2.458, 1.23, 7.837], [0.123, 0.796, 11.727], [4.132, 6.184, 9.956], [4.621, 7.228, 5.546], [2.499, 3.279, 9.845], [8.967, 0.831, 7.225], [3.832, 7.776, 11.912], [6.079, 8.215, 10.594], [2.938, 3.565, 11.369], [7.81, 8.662, 6.843], [7.625, 8.585, 8.476], [8.336, 6.29, 10.927], [3.13, 6.524, 11.192], [6.726, 9.315, 9.613], [8.011, 5.58, 8.27], [2.859, 3.557, 5.808], [8.404, 7.239, 6.314], [5.532, 7.908, 14.293], [5.014, 1.647, 7.284], [8.485, 4.274, 13.077], [0.689, 0.811, 13.224], [6.356, 9.006, 6.211], [0.539, 3.223, 8.006], [4.599, 8.04, 8.009], [5.916, 2.812, 11.169], [9.259, 4.251, 10.3], [5.873, 6.798, 13.105], [5.016, 5.669, 5.96], [3.93, 6.607, 8.436], [7.538, 10.33, 10.583], [1.221, 7.388, 9.238], [2.935, 5.104, 11.892], [9.648, 1.973, 6.277], [4.716, 5.544, 7.538], [10.117, 9.832, 11.108], [10.43, 6.488, 8.994], [6.643, 5.344, 5.876], [5.637, 10.237, 8.799], [2.336, 6.854, 8.194], [2.965, 3.714, 7.42], [6.07, 1.26, 8.431], [9.231, 1.663, 11.638], [5.432, 7.992, 12.025], [10.417, 3.417, 6.487], [4.815, 8.59, 6.48], [0.301, 6.336, 18.822], [9.85, 0.458, 8.52], [10.057, 0.518, 15.765], [5.082, 0.172, 20.792], [1.088, 1.006, 10.386], [1.697, 7.085, 10.743], [3.967, 4.629, 5.213], [7.546, 1.38, 7.784], [0.984, 8.976, 9.085], [7.893, 0.755, 11.866], [3.644, 0.997, 6.695], [3.87, 9.921, 6.265], [9.304, 4.615, 6.256], [4.398, 2.958, 11.657], [1.226, 3.705, 5.505], [9.07, 5.719, 9.528], [8.213, 4.719, 11.53], [8.76, 9.914, 6.438], [3.258, 1.998, 5.448], [0.259, 10.27, 9.643], [5.7, 9.145, 13.196], [5.938, 2.273, 9.654], [6.699, 4.212, 11.227], [9.785, 8.288, 14.864], [2.073, 2.758, 8.372], [1.503, 3.47, 17.111], [3.186, 9.223, 22.941], [8.418, 3.966, 19.03], [8.289, 7.856, 21.055], [1.434, 8.109, 23.226], [1.35, 8.109, 21.213], [0.618, 10.427, 19.99], [10.292, 2.918, 14.967], [2.27, 4.194, 14.658], [6.387, 7.595, 18.69], [5.068, 2.755, 21.048], [6.981, 4.825, 20.314], [3.454, 1.569, 20.616], [2.994, 6.876, 20.594], [1.373, 0.982, 17.647], [10.185, 0.196, 24.329], [8.433, 4.294, 24.755], [4.932, 4.293, 24.762], [4.431, 9.075, 17.15], [8.436, 1.488, 24.704], [1.437, 9.548, 24.753], [4.998, 7.997, 21.021], [3.402, 0.314, 18.914], [3.102, 8.324, 19.234], [10.184, 9.224, 22.94], [8.433, 9.546, 24.755], [4.934, 6.736, 24.705], [3.186, 5.443, 24.331], [10.181, 1.446, 22.744], [3.186, 0.193, 24.332], [1.431, 6.738, 24.698], [8.408, 2.67, 20.991], [1.43, 1.489, 24.702], [10.209, 1.654, 20.601], [9.989, 8.856, 20.662], [4.547, 5.656, 20.098], [6.685, 0.194, 24.331], [3.187, 3.974, 22.94], [8.433, 2.858, 23.229], [8.677, 0.081, 20.712], [6.68, 3.975, 22.942], [3.186, 1.447, 22.749], [4.935, 9.545, 24.758], [10.293, 2.207, 17.055], [6.679, 6.697, 22.749], [6.552, 10.483, 18.731], [6.682, 9.225, 22.939], [1.554, 2.325, 21.128], [10.184, 6.696, 22.745], [8.433, 8.109, 23.229], [6.683, 5.443, 24.333], [4.988, 9.274, 19.251], [10.206, 2.924, 19.086], [1.716, 9.668, 18.458], [7.478, 2.376, 15.572], [3.176, 2.022, 17.255], [1.437, 4.296, 24.755], [3.186, 6.697, 22.748], [4.938, 1.488, 24.707], [1.596, 5.856, 19.666], [8.436, 6.735, 24.699], [5.203, 4.045, 19.162], [6.616, 6.718, 20.586], [10.185, 3.972, 22.94], [4.934, 8.107, 23.23], [1.436, 2.858, 23.228], [10.185, 5.444, 24.328], [7.447, 10.114, 16.058], [6.892, 1.169, 20.532], [3.504, 2.888, 19.112], [4.933, 2.857, 23.232], [6.683, 1.449, 22.747], [1.449, 2.439, 14.132], [3.495, 6.543, 17.024], [8.405, 3.964, 15.037], [3.958, 4.048, 16.966], [0.139, 8.016, 18.906], [6.924, 1.152, 17.118], [6.691, 2.543, 18.897], [6.381, 7.77, 15.632], [6.649, 4.998, 17.922], [9.82, 5.536, 14.941], [8.242, 10.418, 13.227], [10.494, 6.827, 15.661], [1.869, 2.864, 12.339], [9.431, 5.669, 19.328], [7.216, 5.299, 15.472], [7.092, 6.609, 16.984], [1.598, 6.656, 15.169], [5.083, 1.49, 16.904], [3.348, 8.095, 16.34], [2.609, 1.608, 15.268], [2.392, 4.952, 16.347], [0.724, 5.998, 17.267], [8.671, 1.343, 17.887], [3.955, 7.964, 14.713], [1.788, 8.811, 16.637], [8.916, 9.943, 14.911], [9.016, 3.911, 16.992], [8.836, 7.027, 16.955]]}, "run_times": ["melt and quench of 2 cells with the learned potential PET-MAD, 64 runs (172 atoms): 2,149 to 5,078 s each on 4 vCPUs (AMD EPYC, Intel Xeon).", "r²SCAN relaxation, 128 runs (172 atoms): 144 to 738 s each on 16 vCPUs (AMD EPYC, Intel Xeon).", "HSE06 single point, 4 runs (172 atoms): 580 to 1,245 s each on 16 vCPUs (AMD EPYC, Intel Xeon)."]}